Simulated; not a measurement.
{"formula": "Fe3V2P6O24Te", "space_group": "P1", "property": "band gap and magnetic moments under pressure", "method": {"name": "r²SCAN+U (U = 2.5 eV on Fe and 1 eV on V), from cells of slightly less and more volume with the shape and atoms relaxed, at 0 K", "program": "dft", "known_error": "In our tests of r²SCAN on nine mostly stiff crystals without moments, the gap's dE/d ln V was on average 1.0 eV from the measured one and its dE/dP 7 meV per GPa, though a soft crystal's error per GPa can be many times that, and those tests say nothing of a magnet's slopes."}, "notes": ["The slopes leave out spin–orbit coupling, which can change them.", "The remaining notes are on the crystal's structure and ground state.", "In our tests on oxides, the gap in r²SCAN with a U missed measured ones by 0.5 eV on average, and was about as often too wide as too narrow.", "r²SCAN+U can choose the wrong magnetic order, or give one to a crystal that really has none.", "With a U, an order of the d orbitals can distort a crystal far more than it really does."], "caution": "Some of these results are doubtful; see the notes after them.", "structure": {"cell": {"a": 8.344, "b": 8.354, "c": 8.39, "alpha": 62.43, "beta": 62.47, "gamma": 62.59}, "sites": [["Fe", "1a", 0, 0, 0], ["Fe", "1a", 0.2081, 0.2082, 0.2054], ["Fe", "1a", 0.507, 0.5088, 0.5078], ["V", "1a", 0.3565, 0.3575, 0.3556], ["V", "1a", 0.857, 0.8583, 0.8544], ["P", "1a", 0.1086, 0.8036, 0.3995], ["P", "1a", 0.3005, 0.6074, 0.9238], ["P", "1a", 0.3994, 0.1102, 0.8009], ["P", "1a", 0.6066, 0.9247, 0.2982], ["P", "1a", 0.802, 0.4001, 0.1076], ["P", "1a", 0.9243, 0.3019, 0.6054], ["O", "1a", 0.0475, 0.8367, 0.2403], ["O", "1a", 0.1059, 0.7604, 0.917], ["O", "1a", 0.1208, 0.2773, 0.4489], ["O", "1a", 0.1682, 0.9646, 0.3663], ["O", "1a", 0.241, 0.0476, 0.8321], ["O", "1a", 0.2638, 0.6071, 0.4276], ["O", "1a", 0.2743, 0.4491, 0.1172], ["O", "1a", 0.364, 0.1695, 0.9619], ["O", "1a", 0.3824, 0.5359, 0.7568], ["O", "1a", 0.427, 0.2669, 0.6057], ["O", "1a", 0.435, 0.6833, 0.9253], ["O", "1a", 0.45, 0.1198, 0.2717], ["O", "1a", 0.5336, 0.7587, 0.375], ["O", "1a", 0.6005, 0.9448, 0.7879], ["O", "1a", 0.6045, 0.4263, 0.2631], ["O", "1a", 0.6814, 0.9228, 0.4347], ["O", "1a", 0.7597, 0.3812, 0.5305], ["O", "1a", 0.7614, 0.9183, 0.1047], ["O", "1a", 0.7897, 0.6016, 0.9427], ["O", "1a", 0.8351, 0.242, 0.0446], ["O", "1a", 0.9179, 0.1064, 0.7575], ["O", "1a", 0.922, 0.4368, 0.6823], ["O", "1a", 0.9419, 0.7911, 0.5993], ["O", "1a", 0.9619, 0.3647, 0.1694], ["Te", "1a", 0.7017, 0.7045, 0.7027]], "relaxed_in": "r²SCAN+U (U = 2.5 eV on Fe and 1 eV on V)", "starting_structure": "a calculated one from the Materials Project"}, "values": {"gap_slope_with_pressure_meV_per_GPa": 1.4, "gap_slope_with_log_volume_eV": -0.16, "least_direct_gap_slope_with_log_volume_eV": -0.17, "log_moment_slope_with_log_volume": 0.14, "hydrostatic_bulk_modulus_GPa": 116}, "ground_state": {"method": "r²SCAN+U", "program": "dft", "energy_above_hull_meV_per_atom": 77, "band_gap_eV": 0.06, "band_gap_with_spin_orbit_eV": 0.06, "magnetic_order": "antiferromagnetic", "kind_of_order_is_decided_in_this_method": false}, "notes_on_the_results": {"notes": ["With 1% less and more volume (steps of 0.01 in ln V), and the shape and atoms relaxed, in the same magnetic order, the pressure changes by +1.19 and −1.13 GPa, which is a bulk modulus of 116 GPa. Each 1% of volume changes a by 0.41%, b by 0.43% and c by 0.44%, and the angles too.", "The r²SCAN+U gap changes by +2 meV when squeezed and by −2 meV when stretched, so dE/d ln V is −0.16 eV and dE/dP is 1.4 meV per GPa.", "The gap stays direct, so the least direct gap has nearly the same slope.", "The integral of the spin density's size, which is 0.55 μB per atom, changes by −0.15% when squeezed and by +0.14% when stretched, so d ln m/d ln V is 0.14.", "Its elastic constants give a hydrostatic bulk modulus of 109 GPa instead, so the modulus and any slopes are rough.", "A slope of under 1 eV in the volume is within the method's error, so even its sign is unsure.", "The remaining notes are on the crystal's structure and ground state.", "The crystal's structure is within 0.1 Å of space group R3.", "The crystal's relaxation began in space group R3 with 36 atoms in the primitive cell, and didn't keep that symmetry.", "The magnetic order is undecided, since the lowest states are too close to rank with confidence.", "The ground state's band edges weren't searched for again with spin–orbit coupling, so its gap with that may be too wide."]}, "run_times": {"this_property": ["r²SCAN+U relaxation in a fixed cell, 3 runs (72 atoms, 108 k-points, spin-polarised): from 6.2 min (4 steps) to 7.7 min (2 steps) on 32 vCPUs (AMD EPYC), summing to 21 min.", "r²SCAN+U relaxation in a fixed cell, 6 runs (72 atoms, 108 k-points, spin-polarised, 8 steps): 8.8 to 16 min each on 16 vCPUs, summing to 73 min.", "r²SCAN+U single point with band energies, 3 runs (72 atoms, 108 k-points, bands at 133 k-points, spin-polarised): 8.3 to 16 min each on 16 vCPUs, summing to 33 min.", "Together these used 39 vCPU-hours."]}}